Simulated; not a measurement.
{"film": "amorphous MgAl₂O₄", "guest": "Ge", "charge": "+2", "method": "Plane-wave PAW DFT in our DFT code, at Γ, in fixed periodic cells with one added atom of the guest. Many starts were proposed by a learned potential, and r²SCAN found every structure here, with a cutoff of 330 eV, coarse grids and a held total spin. Energies are single points at those structures, with a free spin and the program's search for lower electronic states, in r²SCAN, r²SCAN+rVV10 and PBEsol at 570 eV, and in HSE06 and DD-PBE0 at 510 eV. (The cutoffs are smooth, and the program's warnings quote their upper ends, 10% higher.) Another method may prefer another site, spin or path than r²SCAN's. DD-PBE0 is PBE0 with 1/ε∞ of exact exchange, here 0.36. A full shell with a wide gap was tested for a magnetic state only in r²SCAN. There is no spin–orbit coupling, and no thermal or zero-point term. A cell's highest filled and lowest empty Kohn–Sham levels are given where they lie at the guest, shifted for its images, which can put them outside the gap.", "cells": "The film is modelled by 6 periodic cells, with no surface, which were chosen from 8 for a low energy and a wide gap. First the learned potential PET-MAD-S 1.6 quenched them from the melt at a median rate of about 60 K/ps, with springs to keep hot anions from pairing. r²SCAN, in an earlier build of our DFT code, then aged each by keeping whichever of over 100 local disturbances lowered it, and r²SCAN+rVV10 relaxed it to zero stress. This record uses 2 of them.", "check_against_measurements": "This film and charge haven't been checked. In the method's main check, which it missed, singly charged ions' barriers in SiO₂ and As₂Se₃ were about a quarter too low. Six looser comparisons were from 56% too low to 31% too high, and four disputed or doubtful measurements were missed by factors of 2 to 9.", "known_errors": "Cells' barriers scatter by a median 21% of their mean. A missed chain leaves a barrier too high, and a missed site too low. Searched twice as hard from another seed, 11 barriers under 2.8 eV moved by a mean of 7% (37% at worst). Higher ones are usually too high: 11 moved by a mean of 12% (39% at worst), mostly downwards. The RPA, at r²SCAN's structures, differed from 113 full shells' barriers by a mean of 4%, and VASP's r²SCAN from 14 barriers by 1%. In cells four times as large, 9 barriers at charge +1 moved by a mean of 1.4%, and 3 other saddles weren't found again. Real films have rarer and deeper traps, and other defects, than a few small cells do.", "film_alone": {"atoms_in_a_cell": {"Al": 30, "Mg": 15, "O": 60}, "density_g_per_cm3": 3.11, "r²SCAN_permittivity_at_Γ_as_a_median_of_three_cells": {"static": 8.49, "optical": 2.79}, "gap_at_Γ_eV": {"r²SCAN": 4.29, "r²SCAN+rVV10": 4.22, "PBEsol": 3.54, "HSE06": 5.33, "DD-PBE0": 7.17}}, "definitions": "A cell's barrier is the highest top on the lowest chain of hops found that takes the guest from its lowest site to a site at least 10 Å away, and counts from the lowest site. The search, in r²SCAN, pulled the guest from the low sites in many directions, ran elastic bands between some of them, converged the saddles that mattered, and relaxed to both sides of each. The other methods were run only at the first site and r²SCAN's one or two highest tops, so they can miss their own highest. It's that atom's own barrier, with no field and no other defect. The charge is the whole cell's, and the barrier has no correction for its images. The film's strain energy is that of its atoms as they stand, with the guest taken away, over the untouched film. Its lasting change compares the last site with the first, each emptied and relaxed. Two of the film's atoms count as bonded up to 0.33 Å over their covalent radii's sum, unless both are Si, Ge, B or P and they share two or more N, O or C neighbours. A bond is listed as broken or made only if their distance also changes by over 0.5 Å, and a metal's contacts with metals, Si or Ge aren't listed.", "this_charge's_mean_energy_over_the_stablest_at_mid-gap_eV": {"r²SCAN": 0.0, "HSE06": 0.0}, "mean_barrier_eV": {"r²SCAN": 2.33, "r²SCAN+rVV10": 2.35, "PBEsol": 2.24, "HSE06": 2.27, "DD-PBE0": 2.3}, "methods_spread_percent_of_r²SCAN's": 5, "methods_agree_on_the_cells'_order": true, "rates": {"about": "log₁₀ of the rate a second of such a move, from each method's mean barrier, with an assumed prefactor of 10¹³ a second, no field, and the film and the charge unchanged. An error of 0.2 eV is 1.5 powers of ten at 400 °C.", "100 °C": {"r²SCAN": -18.5, "r²SCAN+rVV10": -18.7, "PBEsol": -17.3, "HSE06": -17.7, "DD-PBE0": -18.1, "r²SCAN's_slowest_and_fastest_cells": [-22.0, -14.9]}, "400 °C": {"r²SCAN": -4.4, "r²SCAN+rVV10": -4.6, "PBEsol": -3.8, "HSE06": -4.0, "DD-PBE0": -4.2, "r²SCAN's_slowest_and_fastest_cells": [-6.4, -2.4]}}, "by_cell": {"cell 1": {"search": "5 paths that a learned potential proposed, 296 pulls and 15 bands met 118 sites and 34 converged saddles, in 9,542 force calls, of which the last 3,820 gained little or nothing.", "barrier_eV": {"r²SCAN": 2.06, "r²SCAN+rVV10": 2.08, "PBEsol": 1.99, "HSE06": 2.03, "DD-PBE0": 2.03}, "r²SCAN": {"lowest_site": {"film's_bonds_changed": {"broken": {"Mg–O": 2}}, "neighbours_Å": "O 1.90, O 1.94, O 1.94, Al 2.56", "guest's_Bader_charge_e": 1.26, "cell's_moment_μB": 0, "highest_filled_level": {"over_the_film's_valence_edge_eV": -0.34, "share_on_the_guest": 0.3}, "film's_strain_energy_eV": 3.77, "atoms_within_3.6_Å_of_the_guest_xyz": "O -0.88 -0.44 1.63; O 0.83 -1.74 -0.23; O -1.73 -0.28 -0.83; Al 2.54 -0.09 -0.33; O 2.31 -0.24 1.51; Al -2.20 -1.52 0.87; O 0.48 2.81 0.25; O 1.98 -0.50 -2.03; Mg 0.96 -1.30 2.57; Al -1.38 0.08 -2.73; Al 0.91 -2.01 -2.16; Al -2.99 0.94 -0.37; Al -0.83 2.91 -0.92; O -1.41 1.80 -2.18; O -1.72 -2.86 -0.16; O -0.77 -1.61 -2.83; O 2.88 1.60 -0.72; Al -1.20 0.63 3.10; O -2.33 2.47 0.17"}, "highest_top": {"distance_from_the_lowest_site_Å": 5.9, "film's_bonds_changed_since_then": {"broken": {"Al–O": 3, "Mg–O": 2}, "made": {"Al–O": 3, "Mg–O": 2}}, "neighbours_Å": "O 1.79, O 1.84, O 2.20, Al 2.43, Al 2.91", "guest's_Bader_charge_e": 1.22, "cell's_moment_μB": 0, "highest_filled_level": {"over_the_film's_valence_edge_eV": 0.23, "share_on_the_guest": 0.31}, "lowest_empty_level": {"over_the_film's_valence_edge_eV": 3.37, "share_on_the_guest": 0.43}, "film's_strain_energy_eV": 5.04, "atoms_within_3.6_Å_of_the_guest_xyz": "O 1.26 -1.13 -0.60; O 0.77 0.19 1.66; O -2.02 -0.20 0.85; Al -1.66 1.67 0.59; O -1.74 1.21 -1.54; Al 2.32 -0.98 0.97; Al -1.63 -0.44 -2.37; Mg 1.59 2.05 1.35; O -0.30 2.84 0.64; Al 1.65 -0.79 -2.33; O 2.88 0.84 0.30; O 0.21 -0.07 -3.03; O 1.24 -2.38 1.73; Al -0.25 0.79 3.11; O -1.35 -2.89 0.50; O -1.65 1.68 2.45; Mg -2.06 -1.87 2.01; O -1.28 -2.27 -2.34; O -3.11 -1.06 -1.28; O -0.74 -1.09 3.31"}, "hops": [{"top_eV": 1.66, "neighbours_at_the_top_Å": "O 1.80, O 1.89, O 2.15, O 2.40, Mg 2.65", "next_site_eV": 0.25, "neighbours_there_Å": "O 1.78, O 2.01, O 2.39, Mg 2.79", "guest_moves_Å": 4.5, "film's_largest_move_Å": 2.2, "lesser_sites_passed": 6}, {"top_eV": 1.63, "neighbours_at_the_top_Å": "O 1.84, O 1.95, O 2.15, O 2.27, Al 2.71", "next_site_eV": 0.61, "neighbours_there_Å": "O 1.84, O 1.85, O 2.23, O 2.45, Al 2.67", "guest_moves_Å": 3.0, "film's_largest_move_Å": 2.3, "lesser_sites_passed": 6}, {"top_eV": 2.06, "neighbours_at_the_top_Å": "O 1.79, O 1.84, O 2.20, Al 2.43, Al 2.91", "next_site_eV": 0.41, "neighbours_there_Å": "O 1.87, O 1.91, O 2.12, O 2.23", "guest_moves_Å": 2.4, "film's_largest_move_Å": 0.6, "lesser_sites_passed": 1}, {"top_eV": 1.38, "neighbours_at_the_top_Å": "O 1.90, O 1.95, Al 2.81, Al 2.98", "next_site_eV": 0.16, "neighbours_there_Å": "O 1.89, O 1.92, O 1.95", "guest_moves_Å": 1.9, "film's_largest_move_Å": 1.3, "lesser_sites_passed": 2}, {"top_eV": 1.35, "neighbours_at_the_top_Å": "O 1.82, O 1.82, Al 2.90", "next_site_eV": 0.4, "neighbours_there_Å": "O 1.83, O 1.84, O 1.96, Al 2.52, Mg 3.09", "guest_moves_Å": 1.8, "film's_largest_move_Å": 0.9}, {"top_eV": 1.8, "neighbours_at_the_top_Å": "O 1.78, O 1.85, O 2.33, Al 2.49", "next_site_eV": 1.12, "neighbours_there_Å": "O 1.90, O 1.93, O 2.08, O 2.26, Mg 2.65", "guest_moves_Å": 1.9, "film's_largest_move_Å": 1.9, "lesser_sites_passed": 1}], "film's_bonds_changed_at_the_end": {"broken": {"Al–O": 5, "Mg–O": 3}, "made": {"Al–O": 4, "Mg–O": 5}}, "lasting_change_in_the_film_eV": 0.79}}, "cell 2": {"search": "13 paths that a learned potential proposed, 493 pulls and 18 bands met 186 sites and 73 converged saddles, in 18,265 force calls, of which the last 3,677 gained little or nothing. It had gone on from a lower site that was found after it first ended.", "barrier_eV": {"r²SCAN": 2.59, "r²SCAN+rVV10": 2.62, "PBEsol": 2.48, "HSE06": 2.51, "DD-PBE0": 2.56}, "r²SCAN": {"lowest_site": {"film's_bonds_changed": {"broken": {"Al–O": 2, "Mg–O": 7}, "made": {"Al–O": 2, "Mg–O": 4}}, "neighbours_Å": "O 1.90, O 2.00, O 2.02", "guest's_Bader_charge_e": 1.33, "cell's_moment_μB": 0, "highest_filled_level": {"over_the_film's_valence_edge_eV": -0.22, "share_on_the_guest": 0.42}, "film's_strain_energy_eV": 4.47, "atoms_within_3.6_Å_of_the_guest_xyz": "O 0.78 1.57 0.72; O 0.70 0.29 -1.85; O 1.51 -1.33 0.16; O -2.00 0.01 -2.13; O -0.75 -2.58 -1.29; Al 3.08 -0.52 0.46; Mg 1.31 1.24 2.59; Al 2.19 1.25 -1.91; Al 1.52 -2.13 1.89; Mg 0.81 -2.06 -2.40; Al -0.54 0.45 -3.22; O -0.51 0.62 3.20; O 2.50 -0.41 2.16; Al -2.18 -1.72 -1.86; Al 0.30 3.28 0.63; O -3.20 0.93 0.50; O 3.24 0.81 -0.58; O 0.05 -3.03 1.67; Al -3.12 1.01 -1.24"}, "highest_top": {"distance_from_the_lowest_site_Å": 6.2, "film's_bonds_changed_since_then": {"broken": {"Al–O": 3, "Mg–O": 6}, "made": {"Al–O": 3, "Mg–O": 7}}, "neighbours_Å": "O 1.82, O 1.84", "guest's_Bader_charge_e": 1.26, "cell's_moment_μB": 0, "highest_filled_level": {"over_the_film's_valence_edge_eV": -0.13, "share_on_the_guest": 0.34}, "lowest_empty_level": {"over_the_film's_valence_edge_eV": 2.66, "share_on_the_guest": 0.5}, "film's_strain_energy_eV": 5.92, "atoms_within_3.6_Å_of_the_guest_xyz": "O -0.04 -1.31 -1.27; O 1.82 0.15 0.15; O -1.86 0.43 -1.64; O -0.01 1.07 2.35; Mg 1.93 1.22 -1.72; Al -1.53 1.80 1.79; Mg 1.91 1.32 1.87; Al -0.11 -2.99 -0.40; Al -1.78 -1.35 -2.10; O 1.14 2.76 -0.85; O -2.77 0.66 1.31; Al -0.19 -0.49 3.15; O 0.51 0.93 -3.04; Al -1.12 1.58 -2.70; Mg 2.95 -1.73 -0.45; O 1.59 -3.04 -0.50; Mg -3.43 0.54 -0.50; Mg 0.82 -1.16 -3.30"}, "hops": [{"top_eV": 2.47, "neighbours_at_the_top_Å": "O 1.73, O 2.06, Al 2.80", "next_site_eV": 1.86, "neighbours_there_Å": "O 1.81, O 1.87, Mg 2.80", "guest_moves_Å": 5.0, "film's_largest_move_Å": 1.2, "lesser_sites_passed": 6}, {"top_eV": 2.39, "neighbours_at_the_top_Å": "O 1.77, O 1.89, O 2.22, Al 2.44, Al 2.61", "next_site_eV": 1.99, "neighbours_there_Å": "O 1.80, O 1.80, O 2.30, Al 2.50", "guest_moves_Å": 1.5, "film's_largest_move_Å": 1.4}, {"top_eV": 2.59, "neighbours_at_the_top_Å": "O 1.82, O 1.84", "next_site_eV": 1.5, "neighbours_there_Å": "O 1.79, O 1.92, O 2.07, Al 2.46", "guest_moves_Å": 2.2, "film's_largest_move_Å": 1.5, "lesser_sites_passed": 1}, {"top_eV": 1.91, "neighbours_at_the_top_Å": "O 1.78, O 1.92, O 1.99", "next_site_eV": 1.29, "neighbours_there_Å": "O 1.80, O 1.96, O 1.98, Mg 2.73, Al 2.80", "guest_moves_Å": 0.6, "film's_largest_move_Å": 1.9, "lesser_sites_passed": 1}, {"top_eV": 2.5, "neighbours_at_the_top_Å": "O 1.77, O 1.98, O 2.22, Mg 2.74", "next_site_eV": 1.82, "neighbours_there_Å": "O 1.79, O 1.93, O 2.22, Mg 2.68", "guest_moves_Å": 1.9, "film's_largest_move_Å": 1.9, "lesser_sites_passed": 1}, {"top_eV": 2.23, "neighbours_at_the_top_Å": "O 1.71, O 1.83, Mg 2.62", "next_site_eV": 0.33, "neighbours_there_Å": "O 1.77, O 2.04, O 2.35, Mg 3.18", "guest_moves_Å": 2.4, "film's_largest_move_Å": 0.5}], "film's_bonds_changed_at_the_end": {"broken": {"Al–O": 3, "Mg–O": 5}, "made": {"Al–O": 4, "Mg–O": 5}}, "lasting_change_in_the_film_eV": 0.95}}}, "doubts": ["Some of these results are doubtful; see the notes after them."], "notes_on_the_results": {"doubts": ["In cell 1 the guest leaves the film damaged, so a lower way probably exists, which may be a collective one.", "In cell 2 the guest leaves the film damaged, so a lower way probably exists, which may be a collective one."]}, "run_times": ["further relaxations at one charge, in r²SCAN at the searches' cutoff, in our DFT code, 2 runs (106 atoms): 68 to 81 s each on one H100.", "a stretch of the search for hops, in r²SCAN at the searches' cutoff, in our DFT code, 6 runs (106 atoms): 269 to 568 s each on one H100.", "searches for saddles and their ends with a learned potential, and not DFT, 6 runs (106 atoms): 438 to 623 s each on one shared H100.", "saddles from proposed paths, in r²SCAN at the searches' cutoff, in our DFT code, 3 runs (106 atoms): 79 to 111 s each on one H100.", "bands that could complete a lower chain, in r²SCAN at the searches' cutoff, in our DFT code, 2 runs (106 atoms): 37 to 65 s each on one H100.", "single points in r²SCAN, with the search for lower states, in our DFT code, 9 runs (105 to 106 atoms): 40 to 286 s each on 8 vCPUs (AMD EPYC 9755).", "single points in r²SCAN, then r²SCAN+rVV10, then PBEsol, with the search for lower states, in our DFT code, 5 runs (106 atoms): 50 to 92 s each on 8 vCPUs (AMD EPYC 9755).", "single points in HSE06, then DD-PBE0, with the search for lower states, in our DFT code, 5 runs (106 atoms): 14 to 18 s each on one H100.", "relaxations of the film with the guest taken out, in r²SCAN at the searches' cutoff, in our DFT code, 3 runs (105 atoms): 129 to 307 s each on 4 vCPUs (AMD EPYC 9755)."]}